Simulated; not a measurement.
{"formula": "V2GaC", "space_group": "P6_3/mmc", "property": "orbital make-up of the electronic states", "method": {"name": "r²SCAN, with Löwdin's projections of the states", "program": "our DFT code", "known_error": "In our tests on 61 crystals, our DFT code and VASP agreed within 0.05 eV on a centre and 1 point on a share nine times in ten, but another choice of orbitals often changes a share by 10 to 60% of itself, and typically moves a centre by 0.1 eV, or by 0.3 for an early metal's d and 0.7 for a metal's p."}, "notes": ["Our DFT code projects the states on free atoms' orbitals, made orthogonal by Löwdin's method, and our own script averages over energy, so counts and shares are approximate.", "A shell's centre is the mean energy of the middle 80% of its filled states, over all its element's atoms, and its marks are the means around their 10% and 90% points. Its count includes its share of the bonds, so a formally empty shell has one too.", "Energies are from the Fermi level, and states are counted down to −17 eV. A shell may have gaps between its marks, so its centre is a mean and needn't be a level. Weight in a distant band can pull a mark far out, and the centre too.", "Densities of states are of both spins, and are converged to about 5%, except beside narrow peaks and in dips. Those at the Fermi level are averaged over about 0.1 eV, so beside a steep edge they take in its tail.", "The rest of the states lies in shells that aren't named, such as most elements' outer s, or in no orbital, as between the atoms. Most metals' empty p shells aren't projected on, so their neighbours' counts and shares take in part of that weight."], "structure": {"cell": {"a": 2.917, "c": 12.777}, "sites": [["V", "4f", "1/3", "2/3", 0.586], ["Ga", "2c", "1/3", "2/3", 0.25], ["C", "2a", 0, 0, 0]], "relaxed_in": "r²SCAN", "starting_structure": "a calculated one from the Materials Project"}, "values": {"filled_shells": {"V 3d": {"electrons_per_atom": 3.9, "centre_eV": -2.68, "lower_mark_eV": -6.6, "upper_mark_eV": -0.4}, "Ga 4s": {"electrons_per_atom": 1.2, "centre_eV": -6.63, "lower_mark_eV": -9.7, "upper_mark_eV": -3.1}, "Ga 4p": {"electrons_per_atom": 2.3, "centre_eV": -3.52, "lower_mark_eV": null, "upper_mark_eV": -1.5}, "C 2p": {"electrons_per_atom": 3.3, "centre_eV": -4.69, "lower_mark_eV": -6.2, "upper_mark_eV": -3.4}}, "states_at_the_fermi_level_per_eV_per_atom": 0.58, "mean_states_per_eV_per_atom_in_ranges_from_the_fermi_level": {"−1.5 to 0 eV": 0.44, "−0.3 to 0 eV": 0.58, "0 to 0.3 eV": 0.52, "0 to 1.5 eV": 0.84}, "shares_at_the_fermi_level_percent": {"V 3d": 90, "Ga 4p": 6, "C 2p": 2, "the rest": 2}, "states_at_the_fermi_level_per_eV_per_atom_of_its_element": {"V 3d": 1.04, "Ga 4s": 0.002, "Ga 4p": 0.13, "C 2p": 0.046}}, "ground_state": {"method": "r²SCAN", "program": "our DFT code", "energy_above_hull_meV_per_atom": 0, "magnetic_order": "none"}, "notes_on_the_results": {"notes": ["Part of Ga 4p lies far down, among the s bands, which pull its lower mark down to −8.2 eV, so that isn't given as a value.", "Within 1.5 eV of the Fermi level the density of states, per eV and atom and averaged over about 0.1 eV, is highest (1.62) at the upper end of that range. Within 1.5 eV of the Fermi level it is lowest (0.32) at −1.05 eV."]}, "run_times": {"this_property": ["Our DFT code, r²SCAN single point with density of states (8 atoms, 588 k-points, 4,056-point k-mesh for the density of states): 44 s on 4 vCPUs (Intel Xeon)."]}}